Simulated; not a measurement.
{"material": "Al₀.₉₃₇₅Ga₀.₀₆₂₅As/MgSe on GaAs₀.₆₈₇₅Sb₀.₃₁₂₅(110)", "family": "junctions between semiconductors of different families", "design": {"substrate": "GaAs0.6875Sb0.3125", "face": "110", "first": "Al0.9375Ga0.0625As", "second": "MgSe"}, "junction": "Al₀.₉₃₇₅Ga₀.₀₆₂₅As/MgSe on GaAs₀.₆₈₇₅Sb₀.₃₁₂₅(110)", "substrate": "GaAs0.6875Sb0.3125", "face": "110", "method": "VASP. Each layer is strained to the substrate's lattice and relaxed in r²SCAN+rVV10. Its band edges are HSE06's, plus the shift that spin–orbit coupling gives the valence edge in r²SCAN. A superlattice of the two, relaxed in r²SCAN, lines them up. An alloy's conduction edge is the centre of its lowest unfolded valley. Its valence edge comes from the centre of its cell's three top levels, split again by the standard three-band formula, with its parents' calculated splitting under this strain and the cell's own strength of spin–orbit coupling.", "check_against_measurements": {"summary": "Against 14 measured junctions between families, the barrier for holes missed by 0.38 eV on average and by up to 0.75. Ten have germanium or its tin alloy as one side, six of them from one laboratory, and all ten steps came out too large in size. Only two join a III–V to a II–VI, and both came out about 0.2 eV too small. The other two, with silicon and copper chloride, came out 0.6 eV too small, and silicon-rich layers were left out of these rules after that was seen. Ten were measured on (001), where the offset depends on the interface's make-up, and all were calculated on (110). Barriers for electrons missed by 0.34 on average, their changes were no better than predicting none, and the gaps weren't scored.", "properties": {"barrier for holes": {"bar": "missed, with values 0.38 eV off on average against a bar of 0.34, though its error in a change is 0.17 where predicting no change has 0.49", "least_change_taken_as_resolved": "0.65 eV"}}, "failed": {"barrier for electrons": "an error in a change of 0.34 eV, against a bar of 0.17 and 0.33 for predicting no change"}}, "limits": "The atoms are at rest and the interfaces abrupt. Each layer is taken as coherent and uniform, whether or not it could be grown so. This method's gaps are mostly too small, by up to about 0.3 eV in cubic III–V compounds, 0.5 in cubic II–VI ones and 0.9 in ZnO, so it can close a narrow gap that is really open. Real interfaces between families mix and dope each other, which is left out. Against the centre of the top levels in cells of 256 atoms, in r²SCAN without spin–orbit coupling, an alloy's valence edge was mostly within 0.04 eV, but up to 0.12 too low in alloys of very unlike anions, whose highest, partly localised level lay up to 0.18 above it. The small cell also mixes the valleys, so the conduction edge can lie 0.3 eV above the cell's lowest level, and is then uncertain by about 0.1.", "definition": "A barrier is the step in energy that a carrier meets in passing from the first layer into the second, as the mean of the superlattice's two interfaces. For electrons it is the second layer's conduction edge less the first's, and for holes the first layer's valence edge less the second's.", "barriers_eV": {"HSE06": {"electrons": 0.037, "holes": 1.63}, "HSE06 with spin–orbit coupling": {"electrons": 0.037, "holes": 1.59}}, "alignment_as_calculated": "of type I, with both carriers in the first layer, though its smaller barrier is near enough to zero for the method's error to change the type", "first_layer": {"material": "Al0.9375Ga0.0625As", "cell": "one special quasirandom structure of 32 atoms", "unstrained_a_by_Vegards_law_A": 5.665, "mean_strain_in_plane_percent": 2.28, "strain_along_growth_axis_percent": -1.23, "mean_tensile_stress_in_plane_GPa": 3.6, "mean_bond_lengths_A": {"Al–As": 2.48, "Ga–As": 2.485}, "band_gap_eV": {"HSE06": 1.931, "HSE06 with spin–orbit coupling": 1.885}, "HSE06_valleys_above_conduction_edge_eV": {"X": [0.0, 0.0, 0.01], "Δ": [0.12, 0.12, 0.15], "Γ": [0.34], "L": [0.41, 0.41, 0.7, 0.7]}, "splitting_of_top_two_valence_bands_from_its_parents_under_this_strain_eV": 0.211, "small_cells_own_highest_level_above_the_valence_edge_eV": -0.001, "structure_before_relaxing": {"cell_A": [[8.194, 0.0, 0.0], [0.0, 11.588, 0.0], [0.0, 0.0, 7.904]], "symbols": ["Al", "As", "Al", "As", "Al", "As", "Al", "As", "Al", "As", "Al", "As", "Al", "As", "Al", "As", "Al", "As", "Al", "As", "Al", "As", "Al", "As", "Al", "As", "Al", "As", "Al", "As", "Ga", "As"], "positions_A": [[0.0, 0.0, 0.988], [0.0, 1.448, 2.964], [2.048, 2.897, 2.964], [2.048, 4.346, 0.988], [0.0, 0.0, 4.94], [0.0, 1.448, 6.916], [2.048, 2.897, 6.916], [2.048, 4.346, 4.94], [0.0, 5.794, 0.988], [0.0, 7.242, 2.964], [2.048, 8.691, 2.964], [2.048, 10.14, 0.988], [0.0, 5.794, 4.94], [0.0, 7.242, 6.916], [2.048, 8.691, 6.916], [2.048, 10.14, 4.94], [4.097, 0.0, 0.988], [4.097, 1.448, 2.964], [6.145, 2.897, 2.964], [6.145, 4.346, 0.988], [4.097, 0.0, 4.94], [4.097, 1.448, 6.916], [6.145, 2.897, 6.916], [6.145, 4.346, 4.94], [4.097, 5.794, 0.988], [4.097, 7.242, 2.964], [6.145, 8.691, 2.964], [6.145, 10.14, 0.988], [4.097, 5.794, 4.94], [4.097, 7.242, 6.916], [6.145, 8.691, 6.916], [6.145, 10.14, 4.94]]}, "structure_after_relaxing": {"cell_A": [[8.194, 0.0, 0.0], [0.0, 11.588, 0.0], [0.0, 0.0, 7.913]], "symbols": ["Al", "As", "Al", "As", "Al", "As", "Al", "As", "Al", "As", "Al", "As", "Al", "As", "Al", "As", "Al", "As", "Al", "As", "Al", "As", "Al", "As", "Al", "As", "Al", "As", "Al", "As", "Ga", "As"], "positions_A": [[0.001, -0.014, 0.988], [-0.001, 1.461, 2.967], [2.048, 2.884, 2.967], [2.048, 4.36, 0.988], [0.001, -0.014, 4.947], [0.0, 1.462, 6.924], [2.048, 2.884, 6.924], [2.048, 4.36, 4.946], [-0.002, 5.782, 0.99], [0.0, 7.255, 2.967], [2.048, 8.678, 2.967], [2.048, 10.153, 0.989], [-0.002, 5.782, 4.945], [0.003, 7.254, 6.924], [2.048, 8.681, 6.924], [2.048, 10.153, 4.946], [4.096, -0.014, 0.988], [4.098, 1.461, 2.967], [6.145, 2.884, 2.967], [6.145, 4.358, 0.989], [4.096, -0.014, 4.947], [4.097, 1.462, 6.924], [6.145, 2.884, 6.924], [6.145, 4.358, 4.946], [4.099, 5.782, 0.99], [4.097, 7.255, 2.967], [6.145, 8.673, 2.967], [6.145, 10.154, 0.995], [4.099, 5.782, 4.945], [4.094, 7.254, 6.924], [6.145, 8.681, 6.924], [6.145, 10.154, 4.94]]}}, "second_layer": {"material": "MgSe", "cell": "four atoms", "unstrained_a_by_Vegards_law_A": 5.934, "mean_strain_in_plane_percent": -2.36, "strain_along_growth_axis_percent": 2.34, "mean_tensile_stress_in_plane_GPa": -1.9, "mean_bond_lengths_A": {"Mg–Se": 2.55}, "band_gap_eV": {"HSE06": 3.598, "HSE06 with spin–orbit coupling": 3.512}, "HSE06_valleys_above_conduction_edge_eV": {"Γ": [-0.0], "X": [0.56, 0.56, 0.47], "Δ": [0.75, 0.75, 0.67], "L": [1.73, 1.73, 1.49, 1.49]}, "r2SCAN_splitting_of_top_two_valence_bands_eV": 0.155, "structure_before_relaxing": {"cell_A": [[4.097, 0.0, 0.0], [0.0, 5.794, 0.0], [0.0, 0.0, 4.257]], "symbols": ["Mg", "Se", "Mg", "Se"], "positions_A": [[0.0, 0.0, 1.064], [0.0, 1.448, 3.192], [2.048, 2.897, 3.192], [2.048, 4.346, 1.064]]}, "structure_after_relaxing": {"cell_A": [[4.097, 0.0, 0.0], [0.0, 5.794, 0.0], [0.0, 0.0, 4.294]], "symbols": ["Mg", "Se", "Mg", "Se"], "positions_A": [[-0.0, 0.028, 1.074], [0.0, 1.42, 3.221], [2.048, 2.925, 3.221], [2.048, 4.317, 1.074]]}}, "superlattice_before_relaxing": {"cell_A": [[8.194, 0.0, 0.0], [0.0, 11.588, 0.0], [0.0, 0.0, 33.003]], "symbols": ["Al", "As", "Al", "As", "Al", "As", "Al", "As", "Al", "As", "Al", "As", "Al", "As", "Al", "As", "Al", "As", "Al", "As", "Al", "As", "Al", "As", "Al", "As", "Al", "As", "Al", "As", "Ga", "As", "Al", "As", "Al", "As", "Al", "As", "Al", "As", "Al", "As", "Al", "As", "Al", "As", "Al", "As", "Al", "As", "Al", "As", "Al", "As", "Al", "As", "Al", "As", "Al", "As", "Al", "As", "Ga", "As", "Mg", "Se", "Mg", "Se", "Mg", "Se", "Mg", "Se", "Mg", "Se", "Mg", "Se", "Mg", "Se", "Mg", "Se", "Mg", "Se", "Mg", "Se", "Mg", "Se", "Mg", "Se", "Mg", "Se", "Mg", "Se", "Mg", "Se", "Mg", "Se", "Mg", "Se", "Mg", "Se", "Mg", "Se", "Mg", "Se", "Mg", "Se", "Mg", "Se", "Mg", "Se", "Mg", "Se", "Mg", "Se", "Mg", "Se", "Mg", "Se", "Mg", "Se", "Mg", "Se", "Mg", "Se", "Mg", "Se", "Mg", "Se"], "positions_A": [[0.001, 11.574, 0.988], [8.193, 1.461, 2.967], [2.048, 2.884, 2.967], [2.048, 4.36, 0.988], [0.001, 11.574, 4.947], [0.0, 1.462, 6.924], [2.048, 2.884, 6.924], [2.048, 4.36, 4.946], [8.192, 5.782, 0.99], [0.0, 7.255, 2.967], [2.048, 8.678, 2.967], [2.048, 10.153, 0.989], [8.192, 5.782, 4.945], [0.003, 7.254, 6.924], [2.048, 8.681, 6.924], [2.048, 10.153, 4.946], [4.096, 11.574, 0.988], [4.098, 1.461, 2.967], [6.145, 2.884, 2.967], [6.145, 4.358, 0.989], [4.096, 11.574, 4.947], [4.097, 1.462, 6.924], [6.145, 2.884, 6.924], [6.145, 4.358, 4.946], [4.099, 5.782, 0.99], [4.097, 7.255, 2.967], [6.145, 8.673, 2.967], [6.145, 10.154, 0.995], [4.099, 5.782, 4.945], [4.094, 7.254, 6.924], [6.145, 8.681, 6.924], [6.145, 10.154, 4.94], [0.001, 11.574, 8.901], [8.193, 1.461, 10.881], [2.048, 2.884, 10.881], [2.048, 4.36, 8.902], [0.001, 11.574, 12.86], [0.0, 1.462, 14.837], [2.048, 2.884, 14.837], [2.048, 4.36, 12.86], [8.192, 5.782, 8.903], [0.0, 7.255, 10.881], [2.048, 8.678, 10.881], [2.048, 10.153, 8.903], [8.192, 5.782, 12.859], [0.003, 7.254, 14.837], [2.048, 8.681, 14.837], [2.048, 10.153, 12.859], [4.096, 11.574, 8.901], [4.098, 1.461, 10.881], [6.145, 2.884, 10.881], [6.145, 4.358, 8.902], [4.096, 11.574, 12.86], [4.097, 1.462, 14.837], [6.145, 2.884, 14.837], [6.145, 4.358, 12.859], [4.099, 5.782, 8.903], [4.097, 7.255, 10.881], [6.145, 8.673, 10.881], [6.145, 10.154, 8.908], [4.099, 5.782, 12.859], [4.094, 7.254, 14.837], [6.145, 8.681, 14.837], [6.145, 10.154, 12.854], [0.0, 0.028, 16.9], [0.0, 1.42, 19.047], [2.048, 2.925, 19.047], [2.048, 4.317, 16.9], [0.0, 0.028, 21.194], [0.0, 1.42, 23.341], [2.048, 2.925, 23.341], [2.048, 4.317, 21.194], [0.0, 0.028, 25.489], [0.0, 1.42, 27.636], [2.048, 2.925, 27.636], [2.048, 4.317, 25.488], [0.0, 0.028, 29.783], [0.0, 1.42, 31.93], [2.048, 2.925, 31.93], [2.048, 4.317, 29.783], [0.0, 5.822, 16.9], [0.0, 7.214, 19.047], [2.048, 8.719, 19.047], [2.048, 10.111, 16.9], [0.0, 5.822, 21.194], [0.0, 7.214, 23.341], [2.048, 8.719, 23.341], [2.048, 10.111, 21.194], [0.0, 5.822, 25.489], [0.0, 7.214, 27.636], [2.048, 8.719, 27.636], [2.048, 10.111, 25.488], [0.0, 5.822, 29.783], [0.0, 7.214, 31.93], [2.048, 8.719, 31.93], [2.048, 10.111, 29.783], [4.097, 0.028, 16.9], [4.097, 1.42, 19.047], [6.145, 2.925, 19.047], [6.145, 4.317, 16.9], [4.097, 0.028, 21.194], [4.097, 1.42, 23.341], [6.145, 2.925, 23.341], [6.145, 4.317, 21.194], [4.097, 0.028, 25.489], [4.097, 1.42, 27.636], [6.145, 2.925, 27.636], [6.145, 4.317, 25.488], [4.097, 0.028, 29.783], [4.097, 1.42, 31.93], [6.145, 2.925, 31.93], [6.145, 4.317, 29.783], [4.097, 5.822, 16.9], [4.097, 7.214, 19.047], [6.145, 8.719, 19.047], [6.145, 10.111, 16.9], [4.097, 5.822, 21.194], [4.097, 7.214, 23.341], [6.145, 8.719, 23.341], [6.145, 10.111, 21.194], [4.097, 5.822, 25.489], [4.097, 7.214, 27.636], [6.145, 8.719, 27.636], [6.145, 10.111, 25.488], [4.097, 5.822, 29.783], [4.097, 7.214, 31.93], [6.145, 8.719, 31.93], [6.145, 10.111, 29.783]]}, "superlattice_after_relaxing": {"cell_A": [[8.194, 0.0, 0.0], [0.0, 11.588, 0.0], [0.0, 0.0, 33.003]], "symbols": ["Al", "As", "Al", "As", "Al", "As", "Al", "As", "Al", "As", "Al", "As", "Al", "As", "Al", "As", "Al", "As", "Al", "As", "Al", "As", "Al", "As", "Al", "As", "Al", "As", "Al", "As", "Ga", "As", "Al", "As", "Al", "As", "Al", "As", "Al", "As", "Al", "As", "Al", "As", "Al", "As", "Al", "As", "Al", "As", "Al", "As", "Al", "As", "Al", "As", "Al", "As", "Al", "As", "Al", "As", "Ga", "As", "Mg", "Se", "Mg", "Se", "Mg", "Se", "Mg", "Se", "Mg", "Se", "Mg", "Se", "Mg", "Se", "Mg", "Se", "Mg", "Se", "Mg", "Se", "Mg", "Se", "Mg", "Se", "Mg", "Se", "Mg", "Se", "Mg", "Se", "Mg", "Se", "Mg", "Se", "Mg", "Se", "Mg", "Se", "Mg", "Se", "Mg", "Se", "Mg", "Se", "Mg", "Se", "Mg", "Se", "Mg", "Se", "Mg", "Se", "Mg", "Se", "Mg", "Se", "Mg", "Se", "Mg", "Se", "Mg", "Se", "Mg", "Se"], "positions_A": [[0.0, 11.614, 1.055], [8.194, 1.598, 2.948], [2.048, 3.021, 2.967], [2.048, 4.465, 0.99], [0.001, 11.702, 4.934], [0.0, 1.589, 6.914], [2.049, 3.012, 6.93], [2.049, 4.485, 4.953], [8.194, 5.819, 1.054], [0.0, 7.391, 2.946], [2.048, 8.814, 2.965], [2.048, 10.26, 0.99], [8.192, 5.909, 4.931], [0.004, 7.379, 6.914], [2.049, 8.808, 6.93], [2.048, 10.278, 4.951], [4.097, 11.614, 1.055], [4.097, 1.598, 2.948], [6.145, 3.02, 2.965], [6.145, 4.466, 0.99], [4.096, 11.702, 4.934], [4.097, 1.589, 6.914], [6.145, 3.011, 6.93], [6.145, 4.483, 4.952], [4.097, 5.819, 1.054], [4.097, 7.391, 2.946], [6.145, 8.811, 2.964], [6.145, 10.261, 0.991], [4.099, 5.909, 4.932], [4.093, 7.379, 6.914], [6.146, 8.807, 6.929], [6.145, 10.278, 4.945], [0.001, 11.703, 8.894], [8.193, 1.587, 10.874], [2.049, 3.012, 10.893], [2.049, 4.486, 8.911], [0.004, 11.717, 12.865], [0.0, 1.571, 14.841], [2.048, 2.925, 14.776], [2.048, 4.494, 12.88], [8.193, 5.908, 8.895], [0.001, 7.381, 10.873], [2.048, 8.807, 10.892], [2.049, 10.28, 8.911], [8.195, 5.916, 12.856], [0.01, 7.354, 14.837], [2.048, 8.729, 14.772], [2.049, 10.292, 12.876], [4.096, 11.703, 8.894], [4.098, 1.587, 10.874], [6.145, 3.013, 10.894], [6.145, 4.485, 8.911], [4.093, 11.717, 12.865], [4.097, 1.571, 14.841], [6.145, 2.925, 14.774], [6.145, 4.496, 12.879], [4.098, 5.908, 8.895], [4.096, 7.381, 10.873], [6.145, 8.801, 10.885], [6.145, 10.283, 8.913], [4.096, 5.916, 12.856], [4.087, 7.354, 14.837], [6.145, 8.695, 14.724], [6.145, 10.298, 12.86], [-0.009, -0.027, 16.864], [0.001, 1.288, 19.067], [2.048, 2.788, 19.037], [2.048, 4.214, 16.878], [-0.0, -0.098, 21.208], [0.0, 1.299, 23.351], [2.048, 2.805, 23.333], [2.048, 4.192, 21.18], [0.0, -0.092, 25.498], [0.0, 1.292, 27.653], [2.048, 2.797, 27.623], [2.048, 4.196, 25.482], [0.0, -0.112, 29.795], [-0.0, 1.311, 31.954], [2.048, 2.873, 31.97], [2.048, 4.182, 29.766], [-0.004, 5.772, 16.871], [-0.001, 7.084, 19.07], [2.049, 8.583, 19.033], [2.048, 10.008, 16.875], [-0.0, 5.697, 21.21], [-0.0, 7.094, 23.352], [2.048, 8.6, 23.332], [2.049, 9.984, 21.178], [0.0, 5.702, 25.498], [-0.0, 7.086, 27.653], [2.048, 8.592, 27.622], [2.048, 9.99, 25.481], [-0.0, 5.683, 29.795], [-0.0, 7.106, 31.954], [2.048, 8.668, 31.97], [2.048, 9.976, 29.765], [4.106, -0.027, 16.864], [4.096, 1.288, 19.067], [6.145, 2.785, 19.038], [6.145, 4.208, 16.879], [4.097, -0.098, 21.208], [4.097, 1.299, 23.351], [6.145, 2.805, 23.333], [6.145, 4.191, 21.18], [4.097, -0.092, 25.498], [4.097, 1.292, 27.653], [6.145, 2.797, 27.622], [6.145, 4.196, 25.482], [4.097, -0.112, 29.795], [4.097, 1.311, 31.954], [6.145, 2.873, 31.97], [6.145, 4.182, 29.766], [4.101, 5.772, 16.871], [4.098, 7.084, 19.07], [6.145, 8.59, 19.03], [6.145, 10.005, 16.879], [4.097, 5.697, 21.21], [4.097, 7.094, 23.352], [6.145, 8.6, 23.333], [6.145, 9.985, 21.181], [4.097, 5.702, 25.498], [4.097, 7.086, 27.653], [6.145, 8.592, 27.623], [6.145, 9.99, 25.482], [4.097, 5.682, 29.795], [4.097, 7.106, 31.954], [6.145, 8.668, 31.971], [6.145, 9.976, 29.766]]}, "run_times": ["r²SCAN+rVV10 relaxation of a strained layer in VASP, 2 runs (4 to 32 atoms): 206 to 493 s each on 16 vCPUs (AMD EPYC, Intel Xeon).", "r²SCAN and HSE06 levels of a strained layer in VASP, 2 runs (4 to 32 atoms): 73 to 603 s each on 16 vCPUs (AMD EPYC).", "r²SCAN levels of a strained layer, without and with spin–orbit coupling, in VASP, 2 runs (4 to 32 atoms): 37 to 258 s each on 16 vCPUs (Intel Xeon).", "r²SCAN relaxation of the superlattice in VASP (128 atoms): 1,052 s on 60 vCPUs (Intel Xeon)."]}